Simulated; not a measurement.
{"formula": "BaAl4O7", "space_group": "Pnma", "property": "point defect", "of": {"defect": "N on O's site", "site": ["O", "8d", 0.1899, 0.5312, 0.1453]}, "method": {"name": "r²SCAN supercell at one k-point, searched from several starting structures in PBEsol, relaxed in VASP, given its energies by single points in our DFT code, corrected for its size, and set against HSE06's band edges", "program": "VASP 6.6.1 for the supercells' structures, with our DFT code for their energies, our DFT code for the band edges and the permittivity, and pydefect 0.10.1 for the correction", "known_error": "Twenty-four acceptors' levels were 0.26 eV from measured ones on average, and mostly too deep; formation energies were 0.5 eV off for Schottky and Frenkel pairs, nearly all in halides, and a like calculation of neutral oxygen vacancies was 0.8 eV off. All those tests but the oxygen vacancies' had VASP's energies for the supercells, and not our DFT code's. The cells weren't relaxed again in our DFT code, which would usually change the energies only slightly. A capture's relaxation and emission peak are more sensitive to that."}, "notes": ["The remaining notes are on the crystal's structure and ground state.", "The gap in r²SCAN is typically 20 to 30% too narrow, by our tests."], "caution": "Some of these results are doubtful; see the notes after them.", "values": {"host_band_gap_eV": 6.03, "stable_charges": null, "transition_levels": [{"charges": "+3/+2", "above_valence_band_eV": null, "below_conduction_band_eV": null}, {"charges": "+2/+1", "above_valence_band_eV": null, "below_conduction_band_eV": null}, {"charges": "+1/0", "above_valence_band_eV": null, "below_conduction_band_eV": null}, {"charges": "0/-1", "above_valence_band_eV": 2.44, "below_conduction_band_eV": 3.59}], "formation_energy_with_fermi_level_at_valence_band_top_eV": {"+3": null, "+2": null, "+1": null, "0": 2.43, "-1": 4.87}, "formation_energy_with_fermi_level_in_mid_gap_eV": 1.86, "growth_for_these_energies": {"favours_the_defect": "most", "chemical_potentials_from_elements_at_0_K_eV": {"N": -1.03, "O": -4.05}, "in_equilibrium_with": ["the phases into which the crystal would decompose, in its place", "N₂ gas at 1000 K and 1 bar", "solid Ba₂Al₆O₁₁ (structure by analogy)", "solid Ba₇Al₆₄O₁₀₃ from the Materials Project", "solid AlN from the Materials Project"]}, "unpaired_electrons": {"+3": null, "+2": null, "+1": 0, "0": 1, "-1": 0}, "capture_of_a_carrier": {"charge_before": 0, "captures": "electron", "zero_phonon_line_eV": 3.59, "relaxation_energy_eV": 1.65, "mean_phonon_energy_meV": 68, "huang_rhys_factor": null, "classical_barrier_to_nonradiative_capture_eV": null, "emission_peak_if_radiative_eV": 1.94, "emission_width_at_300_K_eV": 0.85}}, "structure": {"cell": {"a": 10.264, "b": 12.891, "c": 4.898}, "sites": [["Ba", "4c", 0.1664, 0.25, 0.2266], ["Al", "8d", 0.0922, 0.6319, 0.2937], ["Al", "8d", 0.1569, 0.0016, 0.7997], ["O", "4c", 0.3384, 0.25, 0.7082], ["O", "8d", 0.0693, 0.1162, 0.8024], ["O", "8d", 0.1097, 0.6134, 0.6454], ["O", "8d", 0.1899, 0.5312, 0.1453]], "relaxed_in": "r²SCAN", "starting_structure": "a calculated one from the Materials Project"}, "ground_state": {"method": "r²SCAN", "program": "our DFT code", "energy_above_hull_meV_per_atom": 40, "magnetic_order": "none"}, "notes_on_the_results": {"notes": ["Charges from +3 to −1 were calculated, in a supercell of 96 atoms whose images lie 9.8 Å apart. There, at one mean-value k-point, away from Γ, VASP relaxed 20 defect structures with PBEsol, and then, with r²SCAN, the best at each charge that the defect held. A relaxation stops, often at its first step in the second functional, once it is predicted to gain under 4 meV more in the first or 8 meV in the second, and that gain is counted. One that runs out of steps may have up to 50 meV left. The size correction (after Kumagai and Oba) uses a static permittivity of 8.6 to 16.8 by axis. Of three sites it is on the one that is lowest at a charge of −1, by 0.64 and 0.89 eV in PBEsol. Its other charges were started only there, and on another site its levels may differ. Of the four sites that O has, only three were calculated.", "Aligned by the mean electrostatic potential, HSE06's valence-band top lies 0.82 eV below r²SCAN's, and its conduction-band bottom 0.17 eV above r²SCAN's, whose gap is 5.05 eV with the supercell's settings. Unless it is said below, a deep level stays put while those edges move, so its depth changes by that edge's shift.", "The formation energies and levels are from single points in our DFT code with r²SCAN, at the same k-point, on the structures that VASP relaxed: the perfect cell's and the defect's at charges of +3, +2, +1, 0 and −1. The elements' energies are our DFT code's too, as the chemical potentials are. The structures, the spins, the orbitals that decide which states count and the relaxation that follows a capture are VASP's. So are r²SCAN's own gap and band edges above, and the energy by which the perfect crystal traps a carrier, which therefore compares only roughly with the energies here.", "At a charge of −1, it has 3 Al at 1.81 Å, where O had 3 Al at 1.79 Å, and lies 0.3 Å off the site. At a charge of 0, with one unpaired electron and 77% of the atoms' spin on one N, it has 3 Al at 1.85 Å, where O had 3 Al at 1.79 Å. At a charge of +2, with one unpaired electron and 70% of the atoms' spin on one N, it has 1 O at 1.39 Å and 1 Al at 1.92 Å, where O had 3 Al at 1.79 Å (of which 2 Al are now 2.00 to 2.37 Å away), and lies 0.5 Å off the site, and 3 O atoms have moved 0.9 to 1.0 Å towards the defect's site. At a charge of +3, it has 1 O at 1.31 Å and 1 Al at 1.93 Å, where O had 3 Al at 1.79 Å (of which 2 Al are now 2.02 to 2.56 Å away), and lies 0.9 Å off the site, and one O atom has moved 1.7 Å towards the defect's site.", "At a charge of +1 it or the atoms near it can rearrange, but the best such structure that was found misses being stable by 0.51 eV where it comes nearest: it has 1 O at 1.62 Å and 3 Al at 1.89 to 1.99 Å, where O had 3 Al at 1.79 Å, and lies 0.6 Å off the site, and 2 O atoms have moved 1.0 Å towards the defect's site.", "These energies put the crystal 40 meV per atom above its competing phases of other formulas, so it is taken as level with them, which narrows the chemical potentials' range or fixes them.", "At a charge of 0 the defect can capture an electron from the conduction-band bottom, which frees 3.59 eV. The atoms then move, by 5.4 amu^½ Å in mass-weighted distance, and give 1.65 eV to phonons, so the emission peaks at 1.94 eV. Of that relaxation, 0.54 eV is the correction for the cell's size, mostly for the ions' polarisation beyond it. The motion and its forces are only those within the cell. By the forces that set off that motion, the phonons' mean energy is 68 meV. That makes the band 0.79 eV wide at half its height in the cold, and 0.85 eV at 300 K. The classical barrier to capture and the Huang–Rhys factor are too sensitive to the small forces that were left on the initial structure to be given. Any error in HSE06's gap passes into these energies. Stiff modes rule the phonons' mean energy, and far softer ones the atoms' motion, so a Huang–Rhys factor made from that energy couldn't be trusted. In our tests in GaN, this method's emission peaks were 0.15 to 0.9 eV too low.", "At a charge of +2 and +1 at least one starting structure didn't settle, or rearranged the whole cell, and is left out.", "The closed shell at a charge of +1 came out unstable beside a stable open one, from whose structure it wasn't started. So a lower form or spin of it may have been missed, and its energy and levels aren't settled.", "These numbers aren't settled, and are only for information. With the Fermi level at the valence-band top, the formation energy came out at 1.46 eV at a charge of +1.", "N₂ and O₂ are taken as no richer than at 1000 K and 1 bar, and all else is at 0 K. With the Fermi level near enough to the valence-band top, or less than 1.16 eV below the conduction-band bottom, its energy is below zero, so it would form until it had pushed the Fermi level back.", "By this method, the last hole at a charge of +3 is bound hardly more deeply, if at all, than one that traps itself in the perfect crystal, which gains 1.15 eV with its self-interaction avoided. So it may belong or pass to the host, and that charge may not be stable. Only the nearest neighbours are listed, so longer bonds may be left out. HSE06 often makes so wide a gap too narrow, by a few tenths of an eV or, in the widest, by over 2 eV, so levels may lie further from one edge or both than is given, and one just inside the true gap may be missed. The edges' error also passes into the formation energies of charged states, and of those with a shallow or localised carrier.", "With two or more holes, this defect may have a lower structure than the search found, since the atoms around it can then bond or move in more ways than were tried. So the values that this is likeliest to change aren't given, and the others are for the structures that were found.", "The remaining notes are on the crystal's structure and ground state.", "The crystal's relaxation began in space group Pmc2_1 with 48 atoms in the primitive cell, and ended within 0.03 Å of the higher symmetry of space group Pnma.", "Another structure of this formula, one built by analogy with a form of SrAl₄O₇, in space group C2/c, lies 24 meV per atom below the crystal."]}, "run_times": {"this_property": ["Our DFT code, r²SCAN single point, 7 runs: from 32 s (96 atoms, 1 k-point, charged cell) to 69 s (96 atoms, 1 k-point, spin-polarised, charged cell) on 4 vCPUs (Intel Xeon), summing to 5.9 min.", "Our DFT code, r²SCAN single point (48 atoms, 72 k-points): 41 s on 16 vCPUs (Intel Xeon).", "Our DFT code, HSE06 single point with band energies (48 atoms, 8 k-points, bands at 1 k-point): 91 s on 32 vCPUs (AMD EPYC).", "Our DFT code, r²SCAN single point with band energies (48 atoms, 32 k-points, bands at 4 k-points): 15 s on 16 vCPUs (AMD EPYC).", "Our DFT code, r²SCAN DFPT Γ-point phonons, permittivity and Born charges with their ground state (48 atoms, 16 k-points, further k-points of its own for the field's response): 4.8 min on 16 vCPUs (Intel Xeon).", "pydefect, finite-size charge corrections, 23 runs: 2 to 4 s each on 4 vCPUs, summing to 57 s.", "Its runs, timed or not, include those on the perfect crystal, and any on an element, but not those behind its hull of competing phases."]}}